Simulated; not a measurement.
{"series": "IrF* → Ir* + F* on Ir(211)", "what_changes": "the layer that covers the face", "about": "These values are gathered from the members' own records, and the series may have further members that aren't given here. A pair of members is compared in the methods that have both. The methods disagree on it if two put it in opposite orders, each by more than any stated margin, and it's otherwise too close to tell if one is within that margin. Signs are counted likewise. A percentage is null where the mean size is within the margin. Agreement between methods doesn't show that they're right.", "quantities": [{"quantity": "the top above the reactants, in eV", "methods_and_checks": ["Plane-wave PAW DFT. rev-vdW-DF2 made the structures and vibrations, from starts that learned potentials proposed, and r²SCAN+rVV10, optB88-vdW and RPBE are single points on those structures. optB88-vdW is close kin to rev-vdW-DF2, so their agreement shows little. RPBE has no dispersion, so it binds large fragments too weakly, to the slab and to each other. A star marks what is adsorbed. Energies are electronic, with no zero-point energy unless they say so. PET-MAD ran with D3 dispersion. A covered cell keeps its whole layer, and no barrier to getting through that is counted. Against 15 barriers of small molecules on Ru, Rh, Ir and NiAl, derived from measurements (three are those of functionals that match molecular beams, one of them RPBE), the mean absolute error was 0.41 eV (46% of the mean size) in rev-vdW-DF2, 0.50 (55%) in r²SCAN+rVV10, 0.35 (39%) in optB88-vdW and 0.16 (18%) in RPBE. On average rev-vdW-DF2 put the 7 from the gas 0.56 eV (77%) too low, the 5 splittings on the surface 0.29 eV (31%) too low and the 3 recombinations 0.28 eV (22%) too high. In rev-vdW-DF2, 29 differences between them of over 0.2 eV (0.87 on average) were 58% off, and 86% had the right sign. So rev-vdW-DF2 missed our pass mark (0.2 eV and 25%, with differences under 50% off and 85% right in sign). RPBE met it. Trends between faces are barely tested. No measured case had a halogen, a precursor or a large ligand, or was on Mo or a silicide. That check is of clean faces. Among spectators only two values were checked, water's binding among O on Ru and CO's barrier to burning among O on Rh (with 0.44 of a layer, against the measured 0.5), and the mean absolute error was 0.18 eV (20% of the mean size) in rev-vdW-DF2, 0.33 (37%) in r²SCAN+rVV10, 0.18 (21%) in optB88-vdW and 0.27 (30%) in RPBE. These are too few for a pass."], "members": [{"member": "none", "rev-vdW-DF2": 0.82, "r²SCAN+rVV10": 0.81, "optB88-vdW": 0.8, "RPBE": 0.88}, {"member": "F*, 6 in the cell, or 5.5 a nm²", "note": "Its own record lists doubts.", "rev-vdW-DF2": 1.62, "r²SCAN+rVV10": 1.2, "optB88-vdW": 1.54, "RPBE": 2.12}, {"member": "H*, 6 in the cell, or 5.5 a nm²", "rev-vdW-DF2": 1.04, "r²SCAN+rVV10": 1.02, "optB88-vdW": 1.04, "RPBE": 1.13}, {"member": "CO*, 8 in the cell, or 7.3 a nm²", "note": "Its own record lists doubts. ", "rev-vdW-DF2": 0.83, "r²SCAN+rVV10": 0.8, "optB88-vdW": 0.82, "RPBE": 0.88}, {"member": "O*, 12 in the cell, or 11.0 a nm²", "note": "Its own record lists doubts. ", "rev-vdW-DF2": 0.49, "r²SCAN+rVV10": 0.44, "optB88-vdW": 0.42, "RPBE": 0.62}, {"member": "B*, 18 in the cell, or 16.4 a nm²", "note": "Its own record lists doubts.", "rev-vdW-DF2": 0.58, "r²SCAN+rVV10": 0.8, "optB88-vdW": 0.4, "RPBE": 0.74}], "agreement": {"margin": 0.05, "all methods but RPBE": {"on_each_member's_sign": {"agree": 6, "disagree": 0}, "on_each_pair's_order": {"agree": 11, "disagree": 0, "too_close_to_tell": 4}}, "all methods": {"on_each_member's_sign": {"agree": 6, "disagree": 0}, "on_each_pair's_order": {"agree": 11, "disagree": 0, "too_close_to_tell": 4}}, "r²SCAN+rVV10 against rev-vdW-DF2": {"on_each_member's_sign": {"agree": 6, "disagree": 0}, "on_each_pair's_order": {"agree": 12, "disagree": 0, "too_close_to_tell": 3}, "mean_difference": -0.0517, "mean_absolute_difference_as_percent_of_the_mean_size": 13.9, "mean_absolute_difference_in_changes_between_members_as_percent_of_their_mean_size": 47.3}, "optB88-vdW against rev-vdW-DF2": {"on_each_member's_sign": {"agree": 6, "disagree": 0}, "on_each_pair's_order": {"agree": 13, "disagree": 0, "too_close_to_tell": 2}, "mean_difference": -0.06, "mean_absolute_difference_as_percent_of_the_mean_size": 6.7, "mean_absolute_difference_in_changes_between_members_as_percent_of_their_mean_size": 16.5}, "RPBE against rev-vdW-DF2": {"on_each_member's_sign": {"agree": 6, "disagree": 0}, "on_each_pair's_order": {"agree": 14, "disagree": 0, "too_close_to_tell": 1}, "mean_difference": 0.165, "mean_absolute_difference_as_percent_of_the_mean_size": 18.4, "mean_absolute_difference_in_changes_between_members_as_percent_of_their_mean_size": 36.8}}}]}